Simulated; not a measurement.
{"formula": "RbZnInBr4", "space_group": "P2_1/m", "property": "orbital make-up of the electronic states", "method": {"name": "r²SCAN+rVV10, with Löwdin's projections of the states", "program": "our DFT code", "known_error": "In our tests on 61 crystals, our DFT code and VASP agreed within 0.05 eV on a centre and 1 point on a share nine times in ten, but another choice of orbitals often changes a share by 10 to 60% of itself, and typically moves a centre by 0.1 eV, or by 0.3 for an early metal's d and 0.7 for a metal's p."}, "notes": ["Our DFT code projects the states on free atoms' orbitals, made orthogonal by Löwdin's method, and our own script averages over energy, so counts and shares are approximate.", "A shell's centre is the mean energy of the middle 80% of its filled states, over all its element's atoms, and its marks are the means around their 10% and 90% points. Its count includes its share of the bonds, so a formally empty shell has one too.", "In our tests against measurement (in arXiv:1505.05245 and arXiv:2007.11150), r²SCAN put the d states of Zn and Cd 1.6 to 3.2 eV too high.", "Energies are from the valence-band top, and states are counted down to −17 eV. A shell may have gaps between its marks, so its centre is a mean and needn't be a level. Weight in a distant band can pull a mark far out, and the centre too.", "The shares of the highest filled and the lowest empty state are means over any states that are degenerate with them. Those within 0.3 eV can differ, since a flatter band nearby can outweigh that state.", "The rest of the states lies in shells that aren't named, such as most elements' outer s, or in no orbital, as between the atoms. Most metals' empty p shells aren't projected on, so their neighbours' counts and shares take in part of that weight.", "These states are calculated without spin–orbit coupling, which would split Br 4p, In 5p and Rb 4p.", "The remaining notes are on the crystal's structure and ground state.", "The gap of a halide in r²SCAN+rVV10 is typically 25 to 35% too narrow, by our tests."], "values": {"filled_shells": {"Rb 4p": {"electrons_per_atom": 6.0, "centre_eV": -9.87, "lower_mark_eV": -9.9, "upper_mark_eV": -9.8}, "Zn 3d": {"electrons_per_atom": 10.0, "centre_eV": -6.02, "lower_mark_eV": -6.1, "upper_mark_eV": -5.4}, "In 5s": {"electrons_per_atom": 2.0, "centre_eV": -2.02, "lower_mark_eV": -4.1, "upper_mark_eV": -0.2}, "In 5p": {"electrons_per_atom": 0.8, "centre_eV": null, "lower_mark_eV": null, "upper_mark_eV": -1.2}, "Br 4p": {"electrons_per_atom": 5.6, "centre_eV": -1.92, "lower_mark_eV": -3.9, "upper_mark_eV": -0.9}}, "shares_within_0.3_eV_of_the_valence_band_top_percent": {"Br 4p": 51, "In 5s": 44, "In 5p": 2, "Zn 3d": 1, "the rest": 2}, "shares_within_0.3_eV_of_the_conduction_band_bottom_percent": {"In 5p": 54, "Br 4p": 10, "In 5s": 1, "the rest": 35}, "shares_of_the_highest_filled_state_percent": {"Br 4p": 53, "In 5s": 44, "In 5p": 1, "Zn 3d": 1, "the rest": 1}, "shares_of_the_lowest_empty_state_percent": {"In 5p": 53, "Br 4p": 9, "In 5s": 1, "the rest": 38}}, "structure": {"cell": {"a": 7.049, "b": 7.305, "c": 9.407, "beta": 109.04}, "sites": [["Rb", "2e", 0.2002, 0.25, 0.0324], ["Zn", "2e", 0.8023, 0.25, 0.2258], ["In", "2e", 0.2856, 0.25, 0.5746], ["Br", "2e", 0.5732, 0.25, 0.3637], ["Br", "2e", 0.6508, 0.25, 0.956], ["Br", "4f", 0.0314, 0.5054, 0.2956]], "relaxed_in": "r²SCAN+rVV10", "starting_structure": "a calculated one from the Alexandria database"}, "ground_state": {"method": "r²SCAN+rVV10", "program": "our DFT code", "energy_above_hull_meV_per_atom": 9, "magnetic_order": "none"}, "notes_on_the_results": {"notes": ["Part of In 5p lies far down, among the s bands, which pull its lower mark down to −14.4 eV, and can pull its centre too, which comes out at −4.32 eV, so neither is given as a value.", "The highest energy at which Rb 4p holds most of the states is −9.79 eV, and the next band begins 3.65 eV above that."]}, "run_times": {"this_property": ["Our DFT code, r²SCAN+rVV10 single point with density of states (14 atoms, 48 k-points, 504-point k-mesh for the density of states): 83 s on 16 vCPUs (Intel Xeon)."]}}